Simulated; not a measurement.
{"material": "amorphous Hf₀.₈Al₀.₂O₁.₉ on InP", "family": "amorphous insulators on silicon, germanium and other cubic channels", "design": {"channel": "InP", "host": "Hf", "guest": "Al", "share": 0.2, "nitrogen": 0}, "what": "one periodic stack of amorphous Hf₀.₈Al₀.₂O₁.₉ and InP(001), with two interfaces", "formula": "Al10Hf40In48O107P40", "method": "A stack is periodic, with two abrupt interfaces on InP(001), and has no native oxide, interlayer, hydrogen or fixed charge. Both of the channel's faces end in In. The insulator has just enough extra anions to take the electrons of the faces' cut bonds. The insulator was melted and quenched between the faces by the learned potential PET-MAD, with every mass set to 25 u, under restraints that keep the channel whole, its back bonds free of anions, the anions apart and the film unpolarised. Then r²SCAN relaxed it for up to about eight steps at one k-point, with the channel's inner planes held, and lined up the two sides by the potentials at their atoms. The insulator's edges are medians over 6 cells of the glass alone, which PET-MAD quenched and r²SCAN relaxed. They are from PBE0 with 1/ε∞ of exact exchange, in one snapshot of PET-MAD's zero-point and 300 K vibrations. The channel's edges are HSE06's at r²SCAN's lattice, with the valence edge raised as spin–orbit coupling raises r²SCAN's. The code is our DFT code, but for the channel's lattice and spin–orbit shift and the glass's ε∞, which are VASP's.", "check_against_measurements": {"summary": "This method failed its check, against internal photoemission from one group on 12 channels and photoemission from seven groups on silicon. Between channels, a change in the insulator's conduction edge over the channel's valence edge was 0.68 eV off (root mean square), where 0.5 was allowed and predicting no change gives 0.70. A change of insulator was 0.69 eV off for electrons, against 0.64, and 0.87 for holes, against 0.92. Without silica, both were about twice as far off as predicting no change. Against internal photoemission, the conduction edges of insulators other than silica lay 0.5 eV too low on silicon, on average, and 0.5 eV too high on germanium. Barriers for holes were 0.7 eV too high on average, and Al₂O₃'s and HfO₂'s on silicon 0.9 to 2.3 eV too high. Nine of the alloy channels weren't compared, SiGe among them. The channel's gap, which the barrier for electrons subtracts, is unchecked, as are the density, the permittivity and the bonds.", "properties": {}}, "caveats": ["The potential feels no long-range field, and it sets where the ions near the interface end up, and so the interface's dipole. Melting eight pairs again in r²SCAN moved their mean barriers by up to 0.7 eV, and the standard errors leave that out.", "A stack has a gap if r²SCAN gives it over 0.3 eV at its one k-point. The others are averaged in, and the mean is unsound if they are the majority.", "By our own rule, a cell is partly crystallised if its cations' strongest Bragg peak is over half a perfect crystal's. Glassy ones have 0.15 to 0.4 of it, and some lie between.", "The hybrid's gaps of these glasses can miss those of real films by about 2 eV either way. Silica's is 9.9 eV against a measured 8.9 (Afanas'ev and Stesmans, 2000)."], "this_stack": {"electron_barrier_ev": 3.253, "hole_barrier_ev": 1.808, "r2scan_gap_at_one_k_point_ev": 1.578}, "mean_of_all_stacks": {"electron_barrier_ev": 2.784, "hole_barrier_ev": 2.277, "percent_with_a_gap": 100.0}, "partly_crystallised": false, "strongest_bragg_peak_of_the_cations": 0.195, "mean_atom_of_the_channel_faces": {"bonds_to_insulator_anions": 2.25, "bonds_to_insulator_cations": 0.312, "bonds_along_the_face": 0.0, "share_with_under_four_bonds": 0.062}, "largest_force_left_ev_angstrom": 0.162, "quench_ps": 13.8, "structure_from_learned_potential": {"lattice_angstrom": [[11.81, 0.0, 0.0], [0.0, 11.81, 0.0], [0.0, 0.0, 31.549]], "sites_fractional": [["In", 0.0344, 0.0453, 0.4628], ["In", 0.275, 0.2699, 0.4601], ["In", 0.0183, 0.483, 0.4775], ["In", 0.2378, 0.7342, 0.4578], ["In", 0.5296, 0.0034, 0.4833], ["In", 0.7625, 0.2819, 0.4749], ["In", 0.4853, 0.5017, 0.4612], ["In", 0.7004, 0.7095, 0.4611], ["P", 0.13, 0.3817, 0.4192], ["P", 0.397, 0.1179, 0.4268], ["P", 0.1277, 0.886, 0.421], ["P", 0.3759, 0.6283, 0.4122], ["P", 0.6308, 0.3828, 0.4229], ["P", 0.8781, 0.1432, 0.4238], ["P", 0.625, 0.8823, 0.4245], ["P", 0.8753, 0.6171, 0.4286], ["In", 0.0041, 0.2543, 0.3739], ["In", 0.2613, 0.0082, 0.3755], ["In", 0.9947, 0.7504, 0.3773], ["In", 0.2487, 0.5001, 0.3706], ["In", 0.5066, 0.2504, 0.3763], ["In", 0.7578, 0.0074, 0.377], ["In", 0.5066, 0.7594, 0.3725], ["In", 0.7548, 0.5039, 0.3746], ["P", 0.125, 0.125, 0.3275], ["P", 0.375, 0.375, 0.3275], ["P", 0.125, 0.625, 0.3275], ["P", 0.375, 0.875, 0.3275], ["P", 0.625, 0.125, 0.3275], ["P", 0.875, 0.375, 0.3275], ["P", 0.625, 0.625, 0.3275], ["P", 0.875, 0.875, 0.3275], ["In", 0.0, 0.0, 0.2807], ["In", 0.25, 0.25, 0.2807], ["In", 0.0, 0.5, 0.2807], ["In", 0.25, 0.75, 0.2807], ["In", 0.5, 0.0, 0.2807], ["In", 0.75, 0.25, 0.2807], ["In", 0.5, 0.5, 0.2807], ["In", 0.75, 0.75, 0.2807], ["P", 0.125, 0.375, 0.234], ["P", 0.375, 0.125, 0.234], ["P", 0.125, 0.875, 0.234], ["P", 0.375, 0.625, 0.234], ["P", 0.625, 0.375, 0.234], ["P", 0.875, 0.125, 0.234], ["P", 0.625, 0.875, 0.234], ["P", 0.875, 0.625, 0.234], ["In", 0.0, 0.25, 0.1872], ["In", 0.25, 0.0, 0.1872], ["In", 0.0, 0.75, 0.1872], ["In", 0.25, 0.5, 0.1872], ["In", 0.5, 0.25, 0.1872], ["In", 0.75, 0.0, 0.1872], ["In", 0.5, 0.75, 0.1872], ["In", 0.75, 0.5, 0.1872], ["P", 0.125, 0.125, 0.1404], ["P", 0.375, 0.375, 0.1404], ["P", 0.125, 0.625, 0.1404], ["P", 0.375, 0.875, 0.1404], ["P", 0.625, 0.125, 0.1404], ["P", 0.875, 0.375, 0.1404], ["P", 0.625, 0.625, 0.1404], ["P", 0.875, 0.875, 0.1404], ["In", 0.0024, 0.0008, 0.0905], ["In", 0.2592, 0.2372, 0.094], ["In", 0.9923, 0.506, 0.0958], ["In", 0.2471, 0.7543, 0.0942], ["In", 0.5095, 0.9931, 0.0912], ["In", 0.7459, 0.2535, 0.0939], ["In", 0.5137, 0.4889, 0.0931], ["In", 0.7509, 0.753, 0.0904], ["P", 0.1101, 0.3622, 0.0559], ["P", 0.3818, 0.1134, 0.0435], ["P", 0.1321, 0.8734, 0.0414], ["P", 0.3793, 0.6202, 0.0546], ["P", 0.6412, 0.379, 0.0406], ["P", 0.8703, 0.1335, 0.0471], ["P", 0.6317, 0.8711, 0.0381], ["P", 0.8822, 0.6286, 0.042], ["In", 0.9645, 0.2904, 0.0027], ["In", 0.2815, 0.9661, 0.9905], ["In", 0.0362, 0.7188, 0.9953], ["In", 0.2395, 0.4925, 0.0207], ["In", 0.5199, 0.2339, 0.0003], ["In", 0.7559, 0.0144, 0.9933], ["In", 0.4921, 0.7251, 0.9995], ["In", 0.7639, 0.5257, 0.9859], ["O", 0.5169, 0.2892, 0.9349], ["O", 0.1925, 0.282, 0.6451], ["O", 0.7855, 0.7769, 0.8254], ["Al", 0.118, 0.6333, 0.6835], ["Hf", 0.8547, 0.7049, 0.8886], ["O", 0.8561, 0.0386, 0.8574], ["O", 0.5247, 0.2477, 0.566], ["Hf", 0.5738, 0.5851, 0.9136], ["Hf", 0.778, 0.6827, 0.7691], ["O", 0.0358, 0.01, 0.5271], ["O", 0.0406, 0.4359, 0.8067], ["Hf", 0.7568, 0.4097, 0.6997], ["Hf", 0.4791, 0.0114, 0.8364], ["O", 0.9663, 0.1978, 0.6751], ["Hf", 0.0542, 0.1306, 0.8162], ["O", 0.52, 0.2215, 0.6795], ["O", 0.3681, 0.0507, 0.6353], ["O", 0.3428, 0.7307, 0.7654], ["O", 0.4179, 0.8792, 0.6929], ["O", 0.0763, 0.0871, 0.6026], ["O", 0.4506, 0.6738, 0.5829], ["O", 0.4182, 0.8501, 0.8327], ["Hf", 0.869, 0.3784, 0.5706], ["Hf", 0.7376, 0.157, 0.834], ["Al", 0.9974, 0.8214, 0.7975], ["O", 0.6321, 0.9906, 0.7079], ["O", 0.7278, 0.3316, 0.821], ["Hf", 0.6077, 0.1395, 0.7281], ["Hf", 0.5772, 0.3097, 0.6261], ["Al", 0.4568, 0.7137, 0.5278], ["O", 0.1467, 0.5745, 0.7323], ["O", 0.4917, 0.55, 0.778], ["O", 0.3942, 0.8397, 0.9644], ["O", 0.5704, 0.892, 0.6201], ["O", 0.2485, 0.2786, 0.5608], ["Al", 0.1971, 0.5876, 0.5323], ["O", 0.3846, 0.3855, 0.495], ["O", 0.19, 0.2379, 0.8139], ["O", 0.5436, 0.6771, 0.6641], ["O", 0.1058, 0.4686, 0.5391], ["O", 0.8955, 0.5427, 0.5846], ["O", 0.9282, 0.5974, 0.7834], ["O", 0.0579, 0.2264, 0.953], ["O", 0.2625, 0.394, 0.965], ["O", 0.4106, 0.9756, 0.8972], ["Hf", 0.3445, 0.2041, 0.6663], ["O", 0.9949, 0.3065, 0.8761], ["O", 0.7676, 0.9688, 0.5571], ["Hf", 0.8214, 0.1669, 0.641], ["O", 0.13, 0.5473, 0.6354], ["Al", 0.9626, 0.4308, 0.906], ["O", 0.5943, 0.5887, 0.9789], ["O", 0.3272, 0.0236, 0.7929], ["O", 0.5436, 0.4574, 0.58], ["Hf", 0.3491, 0.1938, 0.7866], ["Hf", 0.267, 0.8571, 0.7936], ["O", 0.7794, 0.2164, 0.9008], ["Hf", 0.2713, 0.9092, 0.6697], ["Hf", 0.589, 0.4311, 0.8072], ["O", 0.9061, 0.8019, 0.75], ["Hf", 0.1738, 0.1237, 0.5495], ["O", 0.6135, 0.4667, 0.6592], ["O", 0.911, 0.0144, 0.7216], ["O", 0.5419, 0.0395, 0.5479], ["Hf", 0.286, 0.6738, 0.611], ["Hf", 0.3246, 0.5736, 0.7593], ["O", 0.6502, 0.9867, 0.8363], ["O", 0.4099, 0.6156, 0.9349], ["O", 0.2291, 0.7273, 0.6676], ["O", 0.8902, 0.5204, 0.8694], ["O", 0.7405, 0.1343, 0.7702], ["O", 0.6961, 0.698, 0.5823], ["Hf", 0.5784, 0.839, 0.6895], ["O", 0.668, 0.1297, 0.4886], ["O", 0.2121, 0.9114, 0.8549], ["O", 0.8875, 0.0417, 0.9524], ["O", 0.5521, 0.4532, 0.8718], ["Al", 0.6372, 0.2011, 0.9188], ["O", 0.5486, 0.7347, 0.89], ["O", 0.8709, 0.3663, 0.7445], ["Al", 0.7667, 0.9091, 0.8556], ["O", 0.8521, 0.9935, 0.6375], ["O", 0.2925, 0.512, 0.5756], ["Hf", 0.9039, 0.8666, 0.6876], ["Hf", 0.9365, 0.1431, 0.9087], ["O", 0.3968, 0.5373, 0.704], ["O", 0.1517, 0.1658, 0.4878], ["O", 0.623, 0.3997, 0.7395], ["Hf", 0.6781, 0.1414, 0.5535], ["Al", 0.0844, 0.5781, 0.7846], ["Hf", 0.0865, 0.0114, 0.7261], ["O", 0.2435, 0.2589, 0.8947], ["O", 0.6236, 0.7312, 0.7392], ["O", 0.2728, 0.1257, 0.955], ["O", 0.1686, 0.61, 0.9778], ["Al", 0.2043, 0.2613, 0.9486], ["O", 0.181, 0.9304, 0.935], ["O", 0.513, 0.1249, 0.7809], ["O", 0.1924, 0.084, 0.6802], ["Hf", 0.4062, 0.3645, 0.5599], ["O", 0.7582, 0.5711, 0.715], ["Hf", 0.8886, 0.1919, 0.7413], ["Hf", 0.4244, 0.3102, 0.8787], ["Hf", 0.2543, 0.0649, 0.8942], ["Hf", 0.4282, 0.9588, 0.5835], ["O", 0.5831, 0.1774, 0.8673], ["Hf", 0.5866, 0.5987, 0.6108], ["O", 0.012, 0.3197, 0.5941], ["O", 0.1201, 0.6273, 0.4847], ["O", 0.636, 0.1244, 0.9669], ["O", 0.0609, 0.1648, 0.7516], ["O", 0.3298, 0.2309, 0.7275], ["O", 0.6601, 0.1562, 0.6192], ["Hf", 0.2541, 0.5491, 0.9247], ["O", 0.5626, 0.6408, 0.4957], ["O", 0.9897, 0.7312, 0.9309], ["O", 0.7226, 0.5463, 0.8036], ["O", 0.4022, 0.3297, 0.626], ["O", 0.9809, 0.8071, 0.854], ["O", 0.7841, 0.3469, 0.6309], ["O", 0.0634, 0.9075, 0.674], ["O", 0.8952, 0.3836, 0.504], ["Hf", 0.9329, 0.995, 0.5771], ["O", 0.7496, 0.2205, 0.6979], ["O", 0.4604, 0.8588, 0.5234], ["O", 0.3747, 0.1489, 0.8549], ["O", 0.8582, 0.1573, 0.5774], ["O", 0.2237, 0.5185, 0.8076], ["O", 0.2415, 0.7073, 0.8937], ["O", 0.1471, 0.6895, 0.573], ["O", 0.3023, 0.0302, 0.5483], ["O", 0.4408, 0.3294, 0.8136], ["O", 0.0566, 0.9653, 0.791], ["Hf", 0.1629, 0.3884, 0.8487], ["Hf", 0.5596, 0.5667, 0.7162], ["O", 0.9004, 0.4169, 0.9588], ["Hf", 0.3983, 0.8012, 0.8981], ["O", 0.3208, 0.6653, 0.5125], ["O", 0.3188, 0.4471, 0.8782], ["O", 0.7522, 0.8091, 0.6648], ["O", 0.2178, 0.905, 0.7332], ["O", 0.3116, 0.8423, 0.608], ["Hf", 0.7274, 0.8521, 0.6031], ["Al", 0.0945, 0.1708, 0.6493], ["O", 0.7746, 0.8409, 0.9044], ["O", 0.7278, 0.3067, 0.5422], ["O", 0.9198, 0.8182, 0.5907], ["O", 0.1046, 0.4849, 0.9], ["Hf", 0.1153, 0.8202, 0.8944], ["O", 0.7469, 0.6027, 0.9229], ["O", 0.1196, 0.7346, 0.7944], ["Hf", 0.1565, 0.401, 0.5981], ["Hf", 0.8701, 0.4417, 0.8115], ["Hf", 0.9916, 0.6671, 0.6035], ["O", 0.9853, 0.6948, 0.6667], ["O", 0.083, 0.0864, 0.8778], ["O", 0.9097, 0.2084, 0.8074]]}, "structure_after_r2scan": {"lattice_angstrom": [[11.81, 0.0, 0.0], [0.0, 11.81, 0.0], [0.0, 0.0, 31.549]], "sites_fractional": [["In", 0.0266, 0.0401, 0.4612], ["In", 0.2657, 0.264, 0.4596], ["In", 0.007, 0.4789, 0.4772], ["In", 0.2312, 0.7291, 0.4581], ["In", 0.5172, 0.9949, 0.4833], ["In", 0.7503, 0.2742, 0.4739], ["In", 0.476, 0.4971, 0.4613], ["In", 0.6936, 0.7035, 0.4636], ["P", 0.1239, 0.3797, 0.4191], ["P", 0.3905, 0.1143, 0.4266], ["P", 0.124, 0.8823, 0.4207], ["P", 0.3709, 0.6264, 0.412], ["P", 0.6231, 0.381, 0.4223], ["P", 0.8705, 0.1398, 0.423], ["P", 0.6216, 0.8766, 0.4254], ["P", 0.8685, 0.6147, 0.4291], ["In", 0.0003, 0.2504, 0.374], ["In", 0.2576, 0.0052, 0.3754], ["In", 0.9913, 0.7469, 0.3775], ["In", 0.245, 0.4965, 0.3708], ["In", 0.5017, 0.2464, 0.3764], ["In", 0.7531, 0.0022, 0.3772], ["In", 0.5044, 0.7564, 0.3729], ["In", 0.7508, 0.501, 0.3748], ["P", 0.125, 0.125, 0.3275], ["P", 0.375, 0.375, 0.3275], ["P", 0.125, 0.625, 0.3275], ["P", 0.375, 0.875, 0.3275], ["P", 0.625, 0.125, 0.3275], ["P", 0.875, 0.375, 0.3275], ["P", 0.625, 0.625, 0.3275], ["P", 0.875, 0.875, 0.3275], ["In", 0.0, 0.0, 0.2807], ["In", 0.25, 0.25, 0.2807], ["In", 0.0, 0.5, 0.2807], ["In", 0.25, 0.75, 0.2807], ["In", 0.5, 0.0, 0.2807], ["In", 0.75, 0.25, 0.2807], ["In", 0.5, 0.5, 0.2807], ["In", 0.75, 0.75, 0.2807], ["P", 0.125, 0.375, 0.234], ["P", 0.375, 0.125, 0.234], ["P", 0.125, 0.875, 0.234], ["P", 0.375, 0.625, 0.234], ["P", 0.625, 0.375, 0.234], ["P", 0.875, 0.125, 0.234], ["P", 0.625, 0.875, 0.234], ["P", 0.875, 0.625, 0.234], ["In", 0.0, 0.25, 0.1872], ["In", 0.25, 0.0, 0.1872], ["In", 0.0, 0.75, 0.1872], ["In", 0.25, 0.5, 0.1872], ["In", 0.5, 0.25, 0.1872], ["In", 0.75, 0.0, 0.1872], ["In", 0.5, 0.75, 0.1872], ["In", 0.75, 0.5, 0.1872], ["P", 0.125, 0.125, 0.1404], ["P", 0.375, 0.375, 0.1404], ["P", 0.125, 0.625, 0.1404], ["P", 0.375, 0.875, 0.1404], ["P", 0.625, 0.125, 0.1404], ["P", 0.875, 0.375, 0.1404], ["P", 0.625, 0.625, 0.1404], ["P", 0.875, 0.875, 0.1404], ["In", 0.0009, 0.0017, 0.0906], ["In", 0.2584, 0.2372, 0.094], ["In", 0.9918, 0.5062, 0.0962], ["In", 0.2454, 0.7551, 0.0947], ["In", 0.507, 0.9955, 0.0913], ["In", 0.7445, 0.2541, 0.0934], ["In", 0.5112, 0.4917, 0.0929], ["In", 0.749, 0.7535, 0.0906], ["P", 0.1069, 0.3602, 0.0569], ["P", 0.3764, 0.1117, 0.0433], ["P", 0.13, 0.8739, 0.0422], ["P", 0.374, 0.6202, 0.0548], ["P", 0.6344, 0.3772, 0.0404], ["P", 0.8685, 0.1331, 0.0469], ["P", 0.6269, 0.8721, 0.0389], ["P", 0.8771, 0.625, 0.0435], ["In", 0.9612, 0.2917, 0.0032], ["In", 0.2759, 0.9634, 0.9893], ["In", 0.0346, 0.7152, 0.9995], ["In", 0.2377, 0.4887, 0.0205], ["In", 0.5102, 0.2338, 0.9995], ["In", 0.7482, 0.0168, 0.9946], ["In", 0.4857, 0.7284, 0.0003], ["In", 0.7543, 0.5207, 0.9885], ["O", 0.5098, 0.2899, 0.9348], ["O", 0.1749, 0.2739, 0.644], ["O", 0.8082, 0.8142, 0.8063], ["Al", 0.0982, 0.6268, 0.6813], ["Hf", 0.8563, 0.69, 0.8946], ["O", 0.8589, 0.0405, 0.8531], ["O", 0.5087, 0.2415, 0.5656], ["Hf", 0.5598, 0.578, 0.9166], ["Hf", 0.7682, 0.6827, 0.7604], ["O", 0.0205, 0.0073, 0.5255], ["O", 0.0221, 0.435, 0.8079], ["Hf", 0.7436, 0.407, 0.6972], ["Hf", 0.4719, 0.0101, 0.835], ["O", 0.9503, 0.1956, 0.6747], ["Hf", 0.0284, 0.1173, 0.8169], ["O", 0.5009, 0.2135, 0.6796], ["O", 0.349, 0.0438, 0.6353], ["O", 0.3257, 0.7246, 0.7669], ["O", 0.3993, 0.8674, 0.6915], ["O", 0.0588, 0.0827, 0.6018], ["O", 0.4378, 0.6668, 0.5824], ["O", 0.4116, 0.8499, 0.8314], ["Hf", 0.8531, 0.3721, 0.5685], ["Hf", 0.7291, 0.1618, 0.8335], ["Al", 0.9669, 0.8065, 0.797], ["O", 0.6122, 0.984, 0.7084], ["O", 0.712, 0.3357, 0.8202], ["Hf", 0.5921, 0.1338, 0.7278], ["Hf", 0.5567, 0.303, 0.6265], ["Al", 0.4455, 0.7067, 0.5277], ["O", 0.1272, 0.5694, 0.7305], ["O", 0.4707, 0.5449, 0.7751], ["O", 0.3853, 0.8345, 0.963], ["O", 0.5524, 0.8877, 0.6193], ["O", 0.2331, 0.2729, 0.5595], ["Al", 0.1863, 0.5816, 0.5316], ["O", 0.3744, 0.3801, 0.4943], ["O", 0.1692, 0.2278, 0.8149], ["O", 0.5298, 0.6703, 0.6615], ["O", 0.0935, 0.4642, 0.5378], ["O", 0.8796, 0.5381, 0.5803], ["O", 0.9135, 0.5978, 0.7826], ["O", 0.05, 0.2154, 0.9547], ["O", 0.2498, 0.3859, 0.9655], ["O", 0.4033, 0.976, 0.8965], ["Hf", 0.3247, 0.1971, 0.6669], ["O", 0.9836, 0.2961, 0.878], ["O", 0.7507, 0.9655, 0.5548], ["Hf", 0.8066, 0.1647, 0.6395], ["O", 0.1126, 0.5392, 0.6341], ["Al", 0.9482, 0.4227, 0.9053], ["O", 0.5874, 0.5929, 0.9821], ["O", 0.3046, 0.0201, 0.7935], ["O", 0.526, 0.4506, 0.5802], ["Hf", 0.3292, 0.1885, 0.7869], ["Hf", 0.2469, 0.8515, 0.7927], ["O", 0.7713, 0.2083, 0.9008], ["Hf", 0.2512, 0.9016, 0.6686], ["Hf", 0.5729, 0.4356, 0.8059], ["O", 0.9063, 0.7844, 0.7384], ["Hf", 0.157, 0.1194, 0.5487], ["O", 0.5976, 0.4591, 0.6583], ["O", 0.8941, 0.0063, 0.7186], ["O", 0.5256, 0.0329, 0.5477], ["Hf", 0.2731, 0.6661, 0.611], ["Hf", 0.3038, 0.5693, 0.7566], ["O", 0.6453, 0.9917, 0.8369], ["O", 0.3996, 0.582, 0.9393], ["O", 0.2115, 0.7194, 0.6666], ["O", 0.8748, 0.5152, 0.8695], ["O", 0.7253, 0.1344, 0.7696], ["O", 0.6787, 0.6961, 0.5791], ["Hf", 0.5604, 0.834, 0.687], ["O", 0.6521, 0.1251, 0.4877], ["O", 0.2066, 0.8987, 0.8566], ["O", 0.8749, 0.0295, 0.951], ["O", 0.5383, 0.4538, 0.8707], ["Al", 0.6286, 0.1995, 0.9185], ["O", 0.5298, 0.7268, 0.8942], ["O", 0.855, 0.3639, 0.7432], ["Al", 0.7687, 0.91, 0.8475], ["O", 0.8368, 0.9918, 0.6346], ["O", 0.2785, 0.5045, 0.5756], ["Hf", 0.8929, 0.8595, 0.6814], ["Hf", 0.9307, 0.1369, 0.9101], ["O", 0.3779, 0.5359, 0.7008], ["O", 0.1412, 0.1607, 0.4864], ["O", 0.6109, 0.4025, 0.7385], ["Hf", 0.6599, 0.1386, 0.5526], ["Al", 0.0689, 0.5748, 0.7839], ["Hf", 0.0666, 0.9993, 0.7268], ["O", 0.2315, 0.252, 0.8945], ["O", 0.6075, 0.7235, 0.7362], ["O", 0.2674, 0.1211, 0.9545], ["O", 0.1591, 0.6024, 0.979], ["Al", 0.1953, 0.254, 0.9484], ["O", 0.1727, 0.9269, 0.9354], ["O", 0.4945, 0.1175, 0.7798], ["O", 0.1742, 0.079, 0.6814], ["Hf", 0.3902, 0.3582, 0.5593], ["O", 0.7522, 0.5688, 0.7102], ["Hf", 0.8733, 0.189, 0.7401], ["Hf", 0.4161, 0.3078, 0.8773], ["Hf", 0.2447, 0.063, 0.8933], ["Hf", 0.4096, 0.9539, 0.5834], ["O", 0.5735, 0.1828, 0.8668], ["Hf", 0.5747, 0.5925, 0.609], ["O", 0.9965, 0.3149, 0.5918], ["O", 0.1103, 0.6243, 0.484], ["O", 0.6286, 0.126, 0.9675], ["O", 0.0422, 0.1517, 0.7528], ["O", 0.3103, 0.2287, 0.7279], ["O", 0.645, 0.1531, 0.6186], ["Hf", 0.2422, 0.539, 0.9244], ["O", 0.5529, 0.6346, 0.4962], ["O", 0.9798, 0.7308, 0.9367], ["O", 0.7067, 0.5545, 0.8002], ["O", 0.3837, 0.3202, 0.6254], ["O", 0.9747, 0.7784, 0.8563], ["O", 0.772, 0.3441, 0.6295], ["O", 0.055, 0.9018, 0.6712], ["O", 0.8844, 0.3746, 0.5022], ["Hf", 0.9154, 0.9923, 0.5748], ["O", 0.7331, 0.2166, 0.6965], ["O", 0.4443, 0.8516, 0.5222], ["O", 0.3657, 0.1462, 0.8542], ["O", 0.8409, 0.1556, 0.5754], ["O", 0.2085, 0.5097, 0.8054], ["O", 0.2341, 0.7012, 0.897], ["O", 0.1361, 0.6837, 0.5717], ["O", 0.2844, 0.0249, 0.5479], ["O", 0.429, 0.3253, 0.8125], ["O", 0.0355, 0.9514, 0.7918], ["Hf", 0.1472, 0.3804, 0.8477], ["Hf", 0.5399, 0.5605, 0.7138], ["O", 0.8912, 0.4116, 0.9592], ["Hf", 0.384, 0.805, 0.8954], ["O", 0.3122, 0.6534, 0.5117], ["O", 0.3021, 0.4402, 0.8764], ["O", 0.7353, 0.8063, 0.6619], ["O", 0.2015, 0.8968, 0.7326], ["O", 0.2967, 0.8343, 0.607], ["Hf", 0.7088, 0.8494, 0.6008], ["Al", 0.078, 0.1623, 0.6494], ["O", 0.7628, 0.8217, 0.8916], ["O", 0.7106, 0.3037, 0.5401], ["O", 0.9046, 0.8146, 0.5887], ["O", 0.0893, 0.4784, 0.8997], ["Hf", 0.1063, 0.8128, 0.8957], ["O", 0.7369, 0.5948, 0.9265], ["O", 0.1012, 0.7296, 0.7934], ["Hf", 0.1406, 0.394, 0.5974], ["Hf", 0.8519, 0.4445, 0.8085], ["Hf", 0.9775, 0.6617, 0.5992], ["O", 0.9693, 0.6889, 0.6612], ["O", 0.0728, 0.0756, 0.8782], ["O", 0.894, 0.2133, 0.8061]]}, "definitions": "The barrier for holes is the channel's valence edge less the insulator's, and that for electrons is the insulator's conduction edge less the channel's. By our own rule, the glass's valence edge passes over one filled level for every 20 anions, which in oxides usually puts it 0.2 to 0.7 eV under the highest, and with nitrogen can put it further. Its conduction edge passes over up to as many empty levels that are spread over fewer than ten atoms.", "run_times": ["r²SCAN and HSE06 on the channel's crystal in our DFT code (8 atoms): 28 s on 16 vCPUs (AMD EPYC).", "melt, quench and vibrations of the glass with PET-MAD, 6 runs (116 atoms): 1,861 to 2,797 s each on 4 vCPUs (AMD EPYC).", "r²SCAN relaxation of the glass in our DFT code, 6 runs (116 atoms): 190 to 754 s each on 16 vCPUs (AMD EPYC, Intel Xeon).", "levels of the glass in our DFT code, once with HSE06 and twice with dielectric-dependent PBE0, 6 runs (116 atoms): 586 to 992 s each on 16 vCPUs (AMD EPYC, Intel Xeon).", "melt and quench of the insulator on the channel with PET-MAD, 10 runs (245 atoms): 903 to 2,531 s each on 16 vCPUs (AMD EPYC, Intel Xeon).", "r²SCAN relaxation of the stack in our DFT code, 10 runs (245 atoms): 271 to 1,148 s each on 16 vCPUs (AMD EPYC, Intel Xeon)."]}